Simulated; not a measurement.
{"formula": "C17H16N4S", "space_group": "P-1", "property": "refractive index and optical absorption", "method": {"name": "r²SCAN+rVV10 by independent particles, moved to HSE06's gap, without excitons, local fields, phonons or spin–orbit coupling", "program": "dft", "known_error": "In our tests on three crystals of molecules or rare-gas atoms the refractive index was 6 to 9% too high, partly because their relaxed cells are denser than the measured ones."}, "notes": ["Local fields, which are strong in a molecule or a molecular ion, would lower the index most along its bonds, and can halve the birefringence.", "The onsets rest on HSE06's gap, which is too narrow in such crystals, and leave out excitons, which lower a real edge and so take back much of that error, or reverse it. In our two tests, that gap lay 0.3 and 0.4 eV above the measured edge of absorption.", "Coordinates of k are in the reciprocal axes of the conventional cell."], "caution": "The crystal's structure or ground state is in some doubt; see the notes after the results.", "values": {"refractive_index_at_long_wavelengths": 1.95, "electronic_permittivity": 3.82, "refractive_index_at_589_nm": 2.14, "refractive_index_at_589_nm_by_polarisation": {"at 41° from b": 1.59, "at 47° from a": 2.17, "at 21° from c": 2.56}, "birefringence_at_long_wavelengths": 0.655, "birefringence_at_589_nm": 0.976, "abbe_number": null, "onset_of_direct_absorption_at_1_per_μm_eV": 2.54, "onset_above_band_gap_eV": 0.06, "onset_of_direct_absorption_at_10_per_μm_eV": 2.58, "direct_absorption_at_589_nm_per_μm": 0, "efficiency_of_an_ideal_solar_cell_0.5_μm_thick_by_direct_absorption_percent": 11.3}, "structure": {"cell": {"a": 8.428, "b": 8.834, "c": 11.233, "alpha": 77.63, "beta": 68.36, "gamma": 70.75}, "sites": [["C", "2i", 0.0017, 0.2949, 0.3682], ["C", "2i", 0.031, 0.8113, 0.4066], ["C", "2i", 0.0911, 0.7853, 0.5141], ["C", "2i", 0.1164, 0.8882, 0.2883], ["C", "2i", 0.1401, 0.3578, 0.3673], ["C", "2i", 0.157, 0.6947, 0.8809], ["C", "2i", 0.1944, 0.3213, 0.4777], ["C", "2i", 0.2252, 0.4554, 0.2622], ["C", "2i", 0.2286, 0.2841, 0.8795], ["C", "2i", 0.2422, 0.8364, 0.4952], ["C", "2i", 0.263, 0.935, 0.2736], ["C", "2i", 0.2667, 0.7542, 0.9271], ["C", "2i", 0.3268, 0.9076, 0.3778], ["C", "2i", 0.3357, 0.3715, 0.4786], ["C", "2i", 0.3616, 0.5062, 0.2645], ["C", "2i", 0.3555, 0.8764, 0.8332], ["C", "2i", 0.4195, 0.461, 0.3726], ["H", "2i", 0.0548, 0.3659, 0.1776], ["H", "2i", 0.0638, 0.9086, 0.2098], ["H", "2i", 0.085, 0.6114, 0.9478], ["H", "2i", 0.1342, 0.2372, 0.6689], ["H", "2i", 0.1795, 0.804, 1.0183], ["H", "2i", 0.1812, 0.4961, 0.1787], ["H", "2i", 0.2579, 0.9796, 0.8042], ["H", "2i", 0.2905, 0.8181, 0.5751], ["H", "2i", 0.3286, 0.9926, 0.1815], ["H", "2i", 0.3649, 0.6488, 0.955], ["H", "2i", 0.3746, 0.338, 0.5645], ["H", "2i", 0.4244, 0.582, 0.1835], ["H", "2i", 0.4434, 0.9436, 0.3656], ["H", "2i", 0.4233, 0.9212, 0.8783], ["H", "2i", 0.4519, 0.8226, 0.7468], ["H", "2i", 0.4699, 0.5019, 0.6279], ["N", "2i", 0.0294, 0.6821, 0.7434], ["N", "2i", 0.1099, 0.2373, 0.5849], ["N", "2i", 0.1441, 0.7408, 0.7678], ["N", "2i", 0.1549, 0.2963, 0.8054], ["S", "2i", 0.326, 0.2682, 0.9847]], "relaxed_in": "r²SCAN+rVV10", "starting_structure": "a measured one from the Crystallography Open Database"}, "ground_state": {"method": "r²SCAN+rVV10", "program": "dft", "energy_above_hull_meV_per_atom": 202, "magnetic_order": "none"}, "notes_on_the_results": {"notes": ["Every transition is moved up by 0.59 eV, which makes the least direct gap 2.54 eV, as in HSE06. The band gap in HSE06 is 2.48 eV, and without phonons nothing is absorbed between the two.", "The transition across r²SCAN+rVV10's least direct gap, at the zone-boundary point k = (0.5, 0.5, 0), is weak: its Kane energy 2|p|²/m is 0.73 eV, as a mean over polarisations. The first transition at that point whose mean Kane energy is 1 eV or more lies 1.61 eV higher. But absorption is strong just above that gap, so the transition across the least direct gap doesn't describe the edge.", "Some polarisation reaches 1 per μm at 2.54 eV, and at 2.82 eV all of them do, a spread of 0.27 eV. The first polarisation lies at 21° from c and the last at 46° from a, 86° apart.", "Up to 10 eV, the mean ε₂, smoothed by 0.1 eV, has 7 peaks, of which the lowest in energy and the most prominent are 2.5 at 2.7 eV, 5.2 at 4.2 eV, 4.3 at 5.8 eV and 4.9 at 6.5 eV.", "The mean index rises by 0.6501 from 656 to 486 nm, for an Abbe number of 1.8, which doesn't count, since the crystal absorbs at or near those wavelengths.", "Sunlight (AM1.5G) offers 6.4 mA/cm² above the band gap of 2.48 eV, of which a film 500 nm thick on a mirror, with no reflection at its front, absorbs 5.6 by direct transitions. With only the radiative loss of a perfect absorber with that gap, a film's efficiency would be 11.3%.", "The remaining notes are on the crystal's structure and ground state.", "Its volume ends 6% smaller than in the measured structure from which it began. The calculation leaves out thermal and zero-point expansion.", "In our tests on crystals of molecules, so narrow a gap in r²SCAN+rVV10 was typically 25 to 40% narrower than HSE06's, which may itself be too narrow."]}, "run_times": {"this_property": ["HSE06 single point with band energies (76 atoms, 12 k-points, bands at 6 k-points): 58 s on 32 vCPUs (Intel Xeon).", "r²SCAN+rVV10 single point with independent-particle optics (76 atoms, 24 k-points, 289 bands, k·p interpolation between the k-points): 44 s on 16 vCPUs (AMD EPYC).", "r²SCAN+rVV10 single point with independent-particle optics (76 atoms, 24 k-points, 1 k-point for the optics, 98 empty bands): 79 s on 16 vCPUs (Intel Xeon).", "Together these used 64 vCPU-minutes."]}}